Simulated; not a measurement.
{"formula": "Ag2UW2O10", "space_group": "Pnma", "property": "Bader charges", "method": {"name": "r²SCAN, with Bader's analysis of the density", "program": "our DFT code", "known_error": "In our tests on over 100 crystals, our DFT code's and VASP's mean charges of an element differed by 0.01 e in the median, and by about 0.3 e at most, in perchlorates, where our DFT code's match a calculation with all the electrons."}, "notes": ["Sites are numbered by element in the order of the structure's list, and are given only where an element's atoms differ by 0.05 e or more.", "A Bader charge is not an oxidation state: in a salt it's usually smaller, and in an alloy it also counts how the atoms share the space.", "Our own script averages the atoms' charges, and gives any maximum of the density on a bond between two like atoms of a non-metal or metalloid to those atoms.", "The values leave out spin–orbit coupling.", "The remaining notes are on the crystal's structure and ground state.", "Where empty 5f levels set the gap, that in r²SCAN can be far narrower than a hybrid functional's, and we haven't tested it against measurement.", "With spin–orbit coupling a gap in r²SCAN is usually too narrow, so it needn't be nearer the real one than the gap without."], "caution": "The crystal's structure or ground state is in some doubt; see the notes after the results.", "structure": {"cell": {"a": 8.653, "b": 7.569, "c": 12.351}, "sites": [["Ag", "4c", 0.1686, 0.25, 0.1973], ["Ag", "4c", 0.3107, 0.25, 0.6854], ["U", "4c", 0.477, 0.25, 0.9999], ["W", "8d", 0.1507, 0.5003, 0.9187], ["O", "4c", 0.1834, 0.25, 0.9522], ["O", "4c", 0.3575, 0.25, 0.4256], ["O", "4c", 0.4645, 0.25, 0.147], ["O", "4c", 0.4948, 0.25, 0.8543], ["O", "8d", 0.0614, 0.518, 0.0927], ["O", "8d", 0.1518, 0.0219, 0.494], ["O", "8d", 0.213, 0.0097, 0.7845]], "relaxed_in": "r²SCAN", "starting_structure": "a measured one from the Crystallography Open Database"}, "values": {"mean_charges_e": {"Ag": 0.81, "U": 3.03, "W": 3.08, "O": -1.08}, "charges_of_unlike_sites_e": {"O1": -1.22, "O2": -1.16, "O3": -0.95, "O4": -0.93, "O5": -1.13, "O6": -1.19, "O7": -0.97}, "mean_basin_volumes_Å3": {"Ag": 18.4, "U": 14.3, "W": 9.0, "O": 13.3}}, "ground_state": {"method": "r²SCAN", "program": "our DFT code", "energy_above_hull_meV_per_atom": 0, "magnetic_order": "none"}, "notes_on_the_results": {"notes": ["The remaining notes are on the crystal's structure and ground state.", "The ground state's band edges weren't searched for again with spin–orbit coupling, so its gap with that may be too wide."]}, "run_times": {"this_property": ["Our DFT code, r²SCAN single point with Bader charges (60 atoms, 75 k-points): 43 s on 16 vCPUs (AMD EPYC)."]}}